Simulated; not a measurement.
{"material": "amorphous SiO₂/largely crystalline HfO₂ with an oxide layer of 75% Rb and 25% Mg", "family": "dipole layers between amorphous silica and largely crystalline hafnia", "design": {"dopant": "Rb", "codopant": "Mg", "share": 25}, "added_cations_1e14_per_cm2": {"Mg": 1.81, "Rb": 5.44}, "method": "Learned potentials made this structure. NEP89 quenched the two films, and PET-MAD relaxed them, and then, with every mass set to 25 u, melted the middle of the stack at 5000 K, held it at 3200 K for 4.5 ps, cooled it to 1400 K in 9 ps and then to 100 K, and relaxed it. r²SCAN at 500 eV (PAW, Γ point, dipole correction) then relaxed it for up to 12 steps, towards 0.12 eV/Å. Atoms tagged 0 stayed where the potentials put them, and those tagged 2 moved as one body. The undoped stacks' and crystalline oxides' values were calculated beforehand in the DFT code, with the same PAW files. A threshold shift is the vacuum step of a blank, which is the same stack with a layer of HfO₂, less this stack's.", "check_against_measurements": "This method missed its check: for six elements, differences between mean shifts were 0.32 V off, where 0.25 was allowed and predicting no change gives 0.44. That supports a large change's direction, and not its size. The other quantities are unchecked. No measured shift was compared for Rb.", "limits": "There is no silicon channel, gate metal or fixed charge, and the layer was put at the interface by hand. The potentials have no explicit long-range electrostatics. PET-MAD's energies favour large dipoles more than r²SCAN's do, so it probably exaggerates differences between layers. The slab's free faces can set its gap. The melt's height is fixed by an assumed volume for each oxide, which the added thickness mostly repeats.", "note": "This is one small glass. Its step scatters from glass to glass by 0.6 to 1.2 V, depending on the layer, so only the mean of many is a prediction. A state's shares are as the DFT code divides it among the atoms, and another division would give other shares.", "zero_of_the_shifts": "The blank only adds HfO₂ to HfO₂, which should shift nothing, yet its vacuum step lies 0.26 ± 0.05 V from that of the stack with no layer, for an unknown cause. So the zero of these shifts is unsure by about that much, and those from the blank were mostly more negative than the measured ones.", "threshold_shift_of_all_cells_V": {"mean": -1.719, "standard_error": 0.12, "cells": 122, "mean_from_the_stack_with_no_layer": -1.463}, "r2SCAN": {"vacuum_step_hafnia_less_silica_eV": 0.049, "slab_gap_eV": 3.76, "highest_filled_state_shares": {"O": 0.94, "Si": 0.0, "Hf": 0.04, "Rb": 0.02, "Mg": 0.01}, "lowest_empty_state_shares": {"O": 0.68, "Si": 0.26, "Hf": 0.01, "Rb": 0.04, "Mg": 0.0}, "threshold_shift_V": -1.542, "largest_force_left_eV_per_angstrom": 0.111, "dopants": {"Mg": {"effective_coordination_number": 4.3, "oxygen_bond_angstrom": 2.01, "share_of_its_oxygens_on_Si": 0.56, "share_of_its_oxygens_on_Hf": 0.56}, "Rb": {"effective_coordination_number": 6.1, "oxygen_bond_angstrom": 2.94, "share_of_its_oxygens_on_Si": 0.61, "share_of_its_oxygens_on_Hf": 0.45}}, "Si_O_Si_bridges": 44, "oxygens_on_one_Si": 8, "O_O_bonds": 0}, "HSE06_on_that_structure": {"vacuum_step_hafnia_less_silica_eV": -0.1, "slab_gap_eV": 4.714}, "structure_from_the_learned_potentials": {"cell_angstrom": [10.5, 10.5, 29.0], "elements": "O Si Si O O Si Si O O Si O O Si O O O O O Si O O O O O O O O O Si O O Si O O O Si Si O O O Si O O O Si O O Si O O Si Si Si O Si O O O O Si O O Si Si Si O Si Si O O O O Hf Hf O Hf Hf O O O Hf Hf O O O O O O O O O O Hf O O O Hf Hf Hf O O O O O O Hf O Hf O O O O O O O O O Hf Hf Hf O O O Hf O O O Hf O O Hf Hf Hf O O Hf O O Hf O O Hf O Hf Rb O Rb Rb O Rb O Mg O O Rb Mg Rb", "tags": "1000101111101001001100001010101011101111000010000101110001101010001001101211121122121222121222211212211122211212112222212111111212112122221111221111111111111", "positions_angstrom": [[0.388, 0.031, 9.957], [2.773, 7.508, 6.049], [5.548, 6.995, 6.853], [3.584, 1.217, 7.794], [2.313, 2.428, 9.739], [3.217, 6.475, 8.56], [10.341, 4.981, 10.571], [1.602, 1.208, 11.934], [3.131, 0.034, 10.153], [6.44, 9.341, 13.786], [8.382, 2.508, 9.174], [2.497, 7.604, 7.649], [5.32, 9.997, 16.545], [8.548, 8.969, 5.892], [0.393, 4.509, 6.628], [1.742, 8.889, 11.674], [6.854, 7.806, 7.365], [10.115, 5.268, 8.991], [3.508, 1.424, 9.357], [5.903, 8.065, 12.982], [9.142, 8.653, 8.462], [6.147, 5.694, 6.092], [2.276, 0.732, 5.662], [8.913, 0.657, 7.429], [0.641, 3.676, 11.056], [10.33, 0.14, 5.284], [5.538, 1.09, 16.895], [8.212, 4.478, 7.335], [1.67, 10.384, 10.953], [4.796, 1.503, 5.512], [8.879, 4.53, 11.124], [2.027, 4.667, 6.582], [2.917, 6.974, 10.065], [9.026, 9.919, 11.898], [4.876, 2.15, 9.818], [0.05, 9.358, 8.882], [5.294, 3.72, 9.55], [5.269, 9.86, 14.913], [7.795, 9.151, 14.603], [3.253, 6.205, 12.475], [6.69, 4.342, 6.792], [7.545, 0.778, 5.168], [4.416, 7.71, 5.897], [2.776, 3.269, 6.172], [7.841, 0.359, 11.529], [5.593, 3.934, 7.935], [2.401, 5.958, 5.614], [9.656, 5.201, 7.444], [9.346, 6.672, 6.833], [8.048, 2.028, 11.728], [8.824, 0.057, 5.896], [1.889, 2.719, 11.277], [1.542, 7.483, 10.778], [0.711, 8.048, 9.53], [1.202, 10.078, 5.989], [2.55, 5.073, 8.07], [4.798, 6.534, 8.214], [0.534, 6.279, 11.303], [4.227, 4.713, 10.268], [6.364, 1.635, 5.925], [6.625, 3.937, 10.391], [6.475, 1.238, 7.507], [8.028, 3.214, 10.618], [3.366, 1.736, 6.279], [7.773, 1.135, 8.491], [0.888, 9.844, 7.58], [3.937, 4.849, 11.952], [8.456, 7.984, 7.157], [6.737, 3.186, 5.68], [3.003, 3.45, 12.172], [7.41, 0.255, 9.848], [1.851, 8.677, 5.396], [4.644, 5.884, 19.688], [4.546, 2.235, 23.406], [8.888, 1.842, 19.158], [7.946, 3.678, 19.518], [10.311, 0.863, 17.984], [2.795, 1.087, 23.83], [8.206, 5.742, 15.373], [10.08, 7.432, 19.801], [2.792, 10.153, 22.303], [6.298, 10.151, 22.301], [5.317, 6.667, 15.524], [4.545, 3.488, 21.824], [6.201, 3.805, 15.948], [6.298, 8.778, 23.771], [9.796, 8.778, 23.782], [8.056, 8.74, 21.819], [4.998, 5.057, 17.954], [2.793, 6.34, 23.831], [5.846, 7.528, 19.632], [4.546, 0.764, 22.015], [9.793, 4.898, 22.307], [8.045, 6.016, 22.011], [6.296, 1.086, 23.829], [9.722, 4.607, 20.232], [8.153, 7.854, 19.61], [4.545, 7.486, 23.403], [1.345, 3.398, 16.666], [1.037, 8.74, 21.819], [8.048, 3.49, 21.822], [8.337, 4.561, 17.83], [6.384, 4.922, 20.234], [6.395, 2.503, 18.824], [1.044, 0.767, 22.014], [2.792, 4.899, 22.309], [4.544, 6.013, 22.016], [9.7, 5.917, 16.697], [0.817, 9.717, 18.413], [6.297, 3.528, 23.777], [3.125, 7.42, 19.302], [8.047, 0.767, 22.011], [3.272, 3.154, 16.444], [0.459, 1.681, 16.258], [1.044, 3.489, 21.827], [2.791, 8.779, 23.771], [6.295, 6.338, 23.83], [8.047, 2.234, 23.405], [6.295, 4.9, 22.306], [4.515, 9.108, 19.45], [4.546, 8.738, 21.819], [8.58, 9.682, 19.283], [1.113, 2.499, 18.624], [7.253, 0.595, 18.482], [0.934, 5.09, 17.947], [8.694, 0.361, 16.946], [0.286, 4.602, 15.53], [8.047, 7.486, 23.402], [2.872, 4.856, 20.194], [9.791, 3.526, 23.781], [1.35, 8.396, 19.716], [1.059, 4.136, 19.686], [1.042, 7.487, 23.404], [4.086, 9.46, 17.46], [9.792, 6.334, 23.832], [9.795, 10.148, 22.305], [9.795, 1.083, 23.832], [1.043, 6.014, 22.016], [5.082, 3.07, 17.283], [10.15, 7.732, 16.22], [6.051, 10.299, 20.014], [6.623, 5.748, 16.548], [2.795, 3.529, 23.782], [1.044, 2.233, 23.409], [4.916, 2.167, 13.818], [6.547, 0.047, 12.563], [8.565, 2.868, 14.85], [10.485, 10.024, 14.224], [6.606, 9.394, 17.325], [5.388, 8.63, 10.38], [7.956, 7.12, 17.736], [8.385, 8.817, 16.454], [2.801, 9.862, 20.234], [5.273, 4.713, 12.816], [2.656, 7.238, 16.261], [4.968, 6.514, 13.631], [8.587, 6.972, 12.96]]}, "structure_after_r2SCAN": {"cell_angstrom": [10.5, 10.5, 29.0], "elements": "O Si Si O O Si Si O O Si O O Si O O O O O Si O O O O O O O O O Si O O Si O O O Si Si O O O Si O O O Si O O Si O O Si Si Si O Si O O O O Si O O Si Si Si O Si Si O O O O Hf Hf O Hf Hf O O O Hf Hf O O O O O O O O O O Hf O O O Hf Hf Hf O O O O O O Hf O Hf O O O O O O O O O Hf Hf Hf O O O Hf O O O Hf O O Hf Hf Hf O O Hf O O Hf O O Hf O Hf Rb O Rb Rb O Rb O Mg O O Rb Mg Rb", "tags": "1000101111101001001100001010101011101111000010000101110001101010001001101211121122121222121222211212211122211212112222212111111212112122221111221111111111111", "positions_angstrom": [[0.4, 0.04, 9.934], [2.773, 7.508, 6.049], [5.548, 6.995, 6.853], [3.584, 1.217, 7.794], [2.292, 2.427, 9.715], [3.217, 6.475, 8.56], [10.322, 4.969, 10.57], [1.588, 1.202, 11.917], [3.124, 0.035, 10.146], [6.365, 9.312, 13.588], [8.358, 2.521, 9.154], [2.497, 7.604, 7.649], [5.156, 10.007, 16.262], [8.548, 8.969, 5.892], [0.393, 4.509, 6.628], [1.737, 8.887, 11.677], [6.854, 7.806, 7.365], [10.115, 5.268, 8.991], [3.496, 1.428, 9.36], [5.917, 8.027, 12.744], [9.142, 8.653, 8.462], [6.147, 5.694, 6.092], [2.276, 0.732, 5.662], [8.913, 0.657, 7.429], [0.561, 3.619, 11.018], [10.33, 0.14, 5.284], [5.357, 1.113, 16.552], [8.212, 4.478, 7.335], [1.663, 10.373, 10.949], [4.796, 1.503, 5.512], [8.844, 4.556, 11.099], [2.027, 4.667, 6.582], [2.927, 7.008, 10.043], [9.051, 9.992, 11.829], [4.864, 2.156, 9.826], [0.05, 9.358, 8.882], [5.265, 3.73, 9.542], [5.138, 9.813, 14.631], [7.71, 9.172, 14.41], [3.177, 6.215, 12.407], [6.69, 4.342, 6.792], [7.545, 0.778, 5.168], [4.416, 7.71, 5.897], [2.776, 3.269, 6.172], [7.826, 0.376, 11.472], [5.593, 3.934, 7.935], [2.401, 5.958, 5.614], [9.656, 5.201, 7.444], [9.346, 6.672, 6.833], [7.98, 2.047, 11.679], [8.824, 0.057, 5.896], [1.838, 2.704, 11.249], [1.559, 7.473, 10.791], [0.709, 8.049, 9.543], [1.202, 10.078, 5.989], [2.55, 5.073, 8.07], [4.798, 6.534, 8.214], [0.552, 6.25, 11.277], [4.16, 4.709, 10.212], [6.364, 1.635, 5.925], [6.603, 3.988, 10.351], [6.475, 1.238, 7.507], [7.993, 3.244, 10.59], [3.366, 1.736, 6.279], [7.773, 1.135, 8.491], [0.888, 9.844, 7.58], [3.861, 4.855, 11.899], [8.456, 7.984, 7.157], [6.737, 3.186, 5.68], [2.924, 3.476, 12.133], [7.41, 0.24, 9.804], [1.851, 8.677, 5.396], [4.429, 5.926, 19.366], [4.328, 2.303, 23.063], [8.703, 1.891, 18.87], [7.747, 3.719, 19.224], [10.135, 0.941, 17.689], [2.577, 1.155, 23.487], [8.028, 5.759, 15.099], [9.885, 7.489, 19.494], [2.575, 10.22, 21.96], [6.081, 10.219, 21.958], [5.201, 6.77, 15.351], [4.328, 3.556, 21.481], [6.044, 3.826, 15.685], [6.08, 8.846, 23.428], [9.578, 8.845, 23.439], [7.839, 8.808, 21.477], [4.778, 5.069, 17.648], [2.576, 6.407, 23.488], [5.643, 7.566, 19.314], [4.328, 0.831, 21.672], [9.576, 4.965, 21.964], [7.828, 6.084, 21.668], [6.079, 1.154, 23.486], [9.512, 4.674, 19.896], [7.956, 7.902, 19.341], [4.328, 7.554, 23.06], [1.186, 3.439, 16.342], [0.82, 8.808, 21.477], [7.83, 3.558, 21.48], [8.163, 4.59, 17.528], [6.188, 4.978, 19.893], [6.208, 2.542, 18.508], [0.827, 0.835, 21.671], [2.575, 4.967, 21.966], [4.327, 6.081, 21.674], [9.548, 5.931, 16.412], [0.605, 9.771, 18.077], [6.08, 3.596, 23.434], [2.931, 7.472, 18.974], [7.83, 0.834, 21.668], [3.102, 3.178, 16.086], [0.29, 1.731, 15.95], [0.827, 3.556, 21.484], [2.574, 8.847, 23.428], [6.078, 6.406, 23.487], [7.83, 2.301, 23.062], [6.078, 4.968, 21.963], [4.321, 9.147, 19.138], [4.329, 8.806, 21.477], [8.403, 9.729, 18.997], [0.927, 2.567, 18.305], [7.076, 0.645, 18.19], [0.762, 5.151, 17.615], [8.526, 0.416, 16.664], [0.123, 4.638, 15.199], [7.83, 7.554, 23.059], [2.654, 4.921, 19.857], [9.574, 3.593, 23.438], [1.154, 8.454, 19.378], [0.847, 4.204, 19.36], [0.824, 7.554, 23.061], [3.897, 9.482, 17.138], [9.575, 6.402, 23.489], [9.578, 10.216, 21.962], [9.578, 1.15, 23.489], [0.826, 6.082, 21.673], [4.896, 3.095, 16.983], [9.998, 7.742, 15.92], [5.851, 10.35, 19.697], [6.491, 5.768, 16.327], [2.578, 3.596, 23.439], [0.827, 2.301, 23.066], [4.879, 2.111, 13.632], [6.489, 0.029, 12.391], [8.415, 2.914, 14.586], [10.463, 10.057, 14.188], [6.438, 9.43, 17.065], [5.418, 8.664, 10.235], [7.805, 7.147, 17.464], [8.25, 8.844, 16.253], [2.594, 9.913, 19.89], [5.216, 4.708, 12.71], [2.525, 7.181, 15.958], [4.973, 6.528, 13.477], [8.705, 7.103, 12.881]]}, "run_times": ["melt and quench of 2 cells with the learned potential PET-MAD, 64 runs (157 atoms): 2,213 to 6,063 s each on 4 vCPUs (AMD EPYC, Intel Xeon).", "r²SCAN relaxation, 122 runs (157 atoms): 121 to 1,077 s each on 16 vCPUs (AMD EPYC, Intel Xeon).", "HSE06 single point, 4 runs (157 atoms): 434 to 821 s each on 16 vCPUs (AMD EPYC, Intel Xeon)."]}